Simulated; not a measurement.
{"formula": "Y4RhGa12", "space_group": "Im-3m", "property": "Bader charges", "method": {"name": "r²SCAN, with Bader's analysis of the density", "program": "our DFT code", "known_error": "In our tests on over 100 crystals, our DFT code's and VASP's mean charges of an element differed by 0.01 e in the median, and by about 0.3 e at most, in perchlorates, where our DFT code's match a calculation with all the electrons."}, "notes": ["Sites are numbered by element in the order of the structure's list, and are given only where an element's atoms differ by 0.05 e or more.", "A Bader charge is not an oxidation state: in a salt it's usually smaller, and in an alloy it also counts how the atoms share the space.", "Our own script averages the atoms' charges, and gives any maximum of the density on a bond between two like atoms of a non-metal or metalloid to those atoms.", "Electrons between the atoms, as in an electride, count as an atom's unless the density has a maximum there."], "values": {"mean_charges_e": {"Y": 1.55, "Rh": -0.97, "Ga": -0.44}, "charges_of_unlike_sites_e": {"Ga1": -0.52, "Ga2": -0.36}, "mean_basin_volumes_Å3": {"Y": 15.4, "Rh": 20.8, "Ga": 19.3}}, "structure": {"cell": {"a": 8.561}, "sites": [["Y", "8c", 0.25, 0.25, 0.25], ["Rh", "2a", 0, 0, 0], ["Ga", "12d", 0.25, 0, 0.5], ["Ga", "12e", 0.2925, 0, 0]], "relaxed_in": "r²SCAN", "starting_structure": "a calculated one from the Alexandria database"}, "ground_state": {"method": "r²SCAN", "program": "our DFT code", "energy_above_hull_meV_per_atom": 14, "magnetic_order": "none"}, "run_times": {"this_property": ["Our DFT code, r²SCAN single point with Bader charges (17 atoms, 7×7×7 k-mesh): 34 s on 4 vCPUs (AMD EPYC)."]}}